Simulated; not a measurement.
{"formula": "Ti5Pd4In", "space_group": "Pmmm", "property": "orbital make-up of the electronic states", "method": {"name": "r²SCAN, with Löwdin's projections of the states", "program": "our DFT code", "known_error": "In our tests on 61 crystals, our DFT code and VASP agreed within 0.05 eV on a centre and 1 point on a share nine times in ten, but another choice of orbitals often changes a share by 10 to 60% of itself, and typically moves a centre by 0.1 eV, or by 0.3 for an early metal's d and 0.7 for a metal's p."}, "notes": ["Our DFT code projects the states on free atoms' orbitals, made orthogonal by Löwdin's method, and our own script averages over energy, so counts and shares are approximate.", "A shell's centre is the mean energy of the middle 80% of its filled states, over all its element's atoms, and its marks are the means around their 10% and 90% points. Its count includes its share of the bonds, so a formally empty shell has one too.", "Energies are from the Fermi level, and states are counted down to −12 eV, or −17 for Ti 3d, In 5s and In 5p. A shell may have gaps between its marks, so its centre is a mean and needn't be a level. Weight in a distant band can pull a mark far out, and the centre too.", "Densities of states are of both spins, and are converged to about 5%, except beside narrow peaks and in dips. Those at the Fermi level are averaged over about 0.1 eV, so beside a steep edge they take in its tail.", "The rest of the states lies in shells that aren't named, such as most elements' outer s, or in no orbital, as between the atoms. Most metals' empty p shells aren't projected on, so their neighbours' counts and shares take in part of that weight.", "These states are calculated without spin–orbit coupling, which would split In 5p.", "The remaining notes are on the crystal's structure and ground state.", "r²SCAN can give a metal moments that are too large, or that the real one lacks, and can choose the wrong order."], "caution": "The crystal's structure or ground state is in some doubt; see the notes after the results.", "structure": {"cell": {"a": 2.875, "b": 3.903, "c": 14.407}, "sites": [["Ti", "1a", 0, 0, 0], ["Ti", "2q", 0, 0, 0.1954], ["Ti", "2q", 0, 0, 0.3873], ["Pd", "2t", 0.5, 0.5, 0.0973], ["Pd", "2t", 0.5, 0.5, 0.2935], ["In", "1h", 0.5, 0.5, 0.5]], "relaxed_in": "r²SCAN", "starting_structure": "a calculated one from the Alexandria database"}, "values": {"filled_shells": {"Ti 3d": {"electrons_per_atom": 2.8, "centre_eV": -1.7, "lower_mark_eV": -4.5, "upper_mark_eV": -0.2}, "Pd 4d": {"electrons_per_atom": 9.2, "centre_eV": -3.75, "lower_mark_eV": -4.9, "upper_mark_eV": -2.2}, "In 5s": {"electrons_per_atom": 1.1, "centre_eV": -6.48, "lower_mark_eV": -8.8, "upper_mark_eV": -2.5}, "In 5p": {"electrons_per_atom": 2.6, "centre_eV": -3.13, "lower_mark_eV": -6.6, "upper_mark_eV": -0.8}}, "states_at_the_fermi_level_per_eV_per_atom": 0.77, "mean_states_per_eV_per_atom_in_ranges_from_the_fermi_level": {"−1.5 to 0 eV": 0.84, "−0.3 to 0 eV": 0.84, "0 to 0.3 eV": 0.75, "0 to 1.5 eV": 1.04}, "shares_at_the_fermi_level_percent": {"Ti 3d": 69, "Pd 4d": 14, "In 5p": 2, "In 5s": 1, "the rest": 13}, "states_at_the_fermi_level_per_eV_per_atom_of_its_element": {"Ti 3d": 1.07, "Pd 4d": 0.28, "In 5s": 0.066, "In 5p": 0.19}}, "ground_state": {"method": "r²SCAN", "program": "our DFT code", "energy_above_hull_meV_per_atom": 52, "magnetic_order": "antiferromagnetic", "kind_of_order_is_decided_in_this_method": false}, "notes_on_the_results": {"notes": ["Within 1.5 eV of the Fermi level the density of states, per eV and atom and averaged over about 0.1 eV, is highest (1.32) at +0.80 eV. Within 1.5 eV of the Fermi level it is lowest (0.61) at the lower end of that range.", "The remaining notes are on the crystal's structure and ground state.", "The magnetic order is undecided, since the lowest states are too close to rank with confidence."]}, "run_times": {"this_property": ["Our DFT code, r²SCAN single point with density of states (20 atoms, 300 k-points, 1,863-point k-mesh for the density of states, spin-polarised): 4.5 min on 16 vCPUs (AMD EPYC)."]}}